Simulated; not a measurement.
{"formula": "MgTi2Ir2", "space_group": "P4/mbm", "property": "optical response and colour of a metal", "method": {"name": "r²SCAN", "program": "dft", "known_error": "In our tests on 21 metals, its reflectance near 633 nm missed the measured one by 4 percentage points in the median, but by 19 to 28 in copper, TiN and AuAl₂, and in an earlier test by 38 in VN."}, "notes": ["The spectrum is that of independent particles, without local fields or spin–orbit coupling. The free electrons' damping isn't calculated, but taken as 0.1 eV. The transitions between bands are smeared by 0.1 eV, and their lifetimes, which would smooth peaks and dips, are left out.", "A reflectance is a flat surface's at normal incidence, and the colour is that of its mirror reflection in daylight. They and ε are means over polarisations. The film is free-standing and has that mean ε, and the sunlight is AM1.5G. The sphere is far smaller than the wavelength, and a value for a range is a mean over photon energy. The dip is the lowest clear local minimum from 390 to 750 nm, and its place is only rough.", "The lowest plasmon is taken as the first energy at which ε₁ rises through zero with an ε₂ under 2, or under 5 if that zero is sharp. The strongest peak of energy loss can lie far higher. Over 8 eV ε₁ often grazes zero, so the plasmon can be many eV wide, and another zero could have counted. Its energy hasn't been tested against measurement."], "structure": {"cell": {"a": 7.458, "c": 2.939}, "sites": [["Mg", "2a", 0, 0, 0], ["Ti", "4h", 0.1532, 0.6532, 0.5], ["Ir", "4g", 0.3579, 0.8579, 0]], "relaxed_in": "r²SCAN", "starting_structure": "a calculated one from the Alexandria database"}, "values": {"unscreened_plasma_energy_of_free_electrons_eV": 4.18, "least_unscreened_plasma_energy_over_polarisations_eV": 3.72, "polarisation_of_plasmon_and_onset": "across c", "lowest_plasmon_eV": 12.57, "interband_onset_eV": null, "reflectance_percent": {"450 nm": 48, "550 nm": 52, "633 nm": 51, "650 nm": 51}, "permittivity_at_633_nm": {"ε1": 11, "ε2": 23}, "dip_in_reflectance": {"wavelength_nm": 420, "reflectance_percent": 48}, "interband_ε2": {"0.5 eV": 41, "0.75 eV": 22, "1 eV": 19, "1.25 eV": 17, "1.5 eV": 18, "2 eV": 23, "3 eV": 18, "5 eV": 14}, "colour_CIELAB": {"L*": 77, "a*": -2, "b*": 3, "C*": 4}, "sunlight_absorbed_by_an_opaque_piece_percent": 47, "daylight_through_a_10_nm_film_percent": 19, "width_of_hyperbolic_range_eV": 0.0, "absorption_of_a_small_sphere_in_water_um2_per_um3": {"400 to 700 nm": 11, "700 to 1350 nm": 5.6}, "mean_interband_ε2_from_800_to_2500_nm": 21}, "ground_state": {"method": "r²SCAN", "program": "dft", "energy_above_hull_meV_per_atom": 32, "magnetic_order": "none"}, "notes_on_the_results": {"notes": ["The free electrons' plasma energy is 4.18 eV (4.4 across c and 3.7 along c). The plasmon is given for light polarised across c, where the crystal conducts best. That polarisation's ε₁ first rises through zero at 1.27 eV, but with an ε₂ of 16 that is too damped to count as a plasmon. The lowest zero that is sharp, or has little loss, is the plasmon at 12.57 eV.", "Up to 8 eV, the mean ε₂ of the transitions between bands has a local peak of 23 at 2.1 eV. For light polarised across c, the ε₂ of the transitions between bands is already over 1 at 0.3 eV, the lowest energy that is looked at, so no onset is given. A clear window, in which it stays under 1 just above the plasmon, is looked for only where the plasmon lies under 5 eV.", "At 633 nm, depending on the polarisation, it reflects 49% across c and 55% along c, a contrast of 6 points.", "The absorption of a small sphere of it in water has no strong, clear peak between 0.5 and 5 eV, but rises to 38 μm² per μm³ by 5 eV. The sphere's plasmon needs ε₁ near −3.5 and a small ε₂.", "From 3.43 eV to 4.15 eV, ε₁ is negative for one polarisation and positive for another, and that is the widest of several such stretches. But to count as hyperbolic it has to be larger in size than ε₂ in both, and no such range is 0.05 eV wide. Within that stretch it comes nearest at 3.70 eV, where ε is 4.0 + 17i across c and −5.1 + 21i along c."]}, "run_times": {"this_property": ["r²SCAN single point with independent-particle optics (10 atoms, 352 k-points, 176-point k-mesh for the optics, 160 bands, k·p interpolation between the k-points): 81 s on 4 vCPUs (AMD EPYC)."]}}